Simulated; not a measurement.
{"formula": "K6Br2Cl3F", "space_group": "C2/m", "property": "effective masses", "method": {"name": "r²SCAN+rVV10 without spin–orbit coupling or phonons, as the bare bands' conductivity masses, averaged over each edge's carriers at 300 K", "program": "The DFT code and BoltzTraP2 26.3.1", "known_error": "We have no test on bands as narrow as its holes', whose masses depend strongly on the functional, and whose real carriers often hop as small polarons, while in our tests the electrons' masses of 12 semiconductors were 8% off HSE06's."}, "notes": ["A carrier's mass is the harmonic mean over directions.", "The distance to the next band is the least at one k-point, among the states within 0.1 eV of the edge.", "The remaining notes are on the crystal's structure and ground state.", "The gap of a halide in r²SCAN+rVV10 is typically 25 to 35% too narrow, by our tests."], "structure": {"cell": {"a": 19.095, "b": 4.383, "c": 8.832, "beta": 103.25}, "sites": [["K", "4i", 0.1531, 0, 0.5683], ["K", "4i", 0.1636, 0, 0.094], ["K", "4i", 0.496, 0, 0.722], ["Br", "4i", 0.3353, 0, 0.1688], ["Cl", "2a", 0, 0, 0], ["Cl", "4i", 0.3307, 0, 0.66], ["F", "2c", 0, 0, 0.5]], "relaxed_in": "r²SCAN+rVV10", "starting_structure": "a calculated one from the Alexandria database"}, "values": {"electron_mass_mₑ": 0.46, "electron_masses_by_direction_mₑ": {"at 21° from the normal to the ab plane": 0.45, "along b": 0.47, "along [10−1]": 0.47}, "electron_density_of_states_mass_mₑ": 0.46, "effective_density_of_conduction_states_at_300_K_per_cm3": 7.7e+18, "conduction_bottom_at": "Γ", "distance_to_the_next_conduction_band_eV": 1.36, "hole_mass_mₑ": 3.1, "hole_masses_by_direction_mₑ": {"along b": 1.2, "at 12° from c": 13, "at 12° from the normal to the bc plane": 27}, "hole_density_of_states_mass_mₑ": 4.0, "effective_density_of_valence_states_at_300_K_per_cm3": 2e+20, "valence_top_at": "Γ", "distance_to_the_next_valence_band_eV": 0.03}, "ground_state": {"method": "r²SCAN+rVV10", "program": "dft", "energy_above_hull_meV_per_atom": 49, "magnetic_order": "none"}, "run_times": {"this_property": ["r²SCAN+rVV10 single point with band energies, 5 runs (12 atoms, 24 k-points): from 11 s (bands at 163 k-points) to 27 s (bands at 320 k-points) on 16 vCPUs (Intel Xeon), summing to 84 s.", "BoltzTraP2, band interpolation and Boltzmann transport (12 atoms, 7 bands, 334 irreducible k-points): 4 s on 4 vCPUs (Intel Xeon).", "Together these used 23 vCPU-minutes."]}}